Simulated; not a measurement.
{"formula": "CrO", "space_group": "Cccm", "property": "band gap", "method": {"name": "HSE06, without phonons or spin–orbit coupling", "program": "dft", "known_error": "In our tests on 44 magnetic insulators of 3d metals, HSE06 missed the measured gap, mostly an edge of absorption, by 0.7 eV on average, and was usually too wide."}, "notes": ["Whether the gap is direct is judged in the zone of the magnetic cell, which is twice as large as the crystal's primitive cell and folds its bands.", "Excitations within a partly filled d shell can absorb light far below this gap.", "The remaining notes are on the crystal's structure and ground state.", "r²SCAN+U can choose the wrong magnetic order, or give one to a crystal that really has none."], "caution": "The crystal's structure or ground state is in some doubt; see the notes after the results.", "structure": {"cell": {"a": 4.144, "b": 4.237, "c": 5.355}, "sites": [["Cr", "4e", 0.25, 0.25, 0], ["O", "4a", 0, 0, 0.25]], "relaxed_in": "r²SCAN+U (U = 1 eV on Cr)", "starting_structure": "a calculated one from the Materials Project"}, "values": {"band_gap_eV": 2.84, "gap_type": "direct", "least_direct_gap_eV": 2.84, "sizes_of_the_largest_moments_within_atomic_spheres_μB": {"Cr": 2.9}}, "ground_state": {"method": "r²SCAN+U", "program": "dft", "energy_above_hull_meV_per_atom": 79, "band_gap_eV": 1.74, "magnetic_order": "antiferromagnetic"}, "notes_on_the_results": {"notes": ["The remaining notes are on the crystal's structure and ground state.", "The crystal's relaxation began in space group C2/c with 4 atoms in the primitive cell, and ended within 0.03 Å of the higher symmetry of space group Cccm.", "The lowest calculated mixture of competing phases rests on the fitted energy of Cr, with which that metal's compounds are usually off by 0.1 eV for each of its atoms, and seldom by over 0.3. Alloys and other metal-rich compounds of Cr are left out in r²SCAN+U, and one of them might lower the mixture.", "In rougher runs, whose k-points may differ, another magnetic order has nearly the lowest one's energy, and a gap in r²SCAN+U that is about 0.5 eV wider."]}, "run_times": {"this_property": ["HSE06 single point with band energies (8 atoms, 72 k-points, bands at 7 k-points, spin-polarised): 21 s on 16 vCPUs (AMD EPYC)."]}}